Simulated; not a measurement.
{"formula": "CaRhO3", "space_group": "P6_322", "property": "magnetocrystalline anisotropy and orbital moments", "method": {"name": "r²SCAN with spin–orbit coupling, by second variation with a local stand-in for r²SCAN's exchange–correlation kernel in the spins' response", "program": "dft", "known_error": "On 20 ferromagnetic metals in our tests, given their measured structures and orders, it had the measured easy direction for 15 and the anisotropy constant within a factor of two for 10, but another order can reverse its sign."}, "notes": ["These values belong to the calculated collinear order, which may well not be the real one, and another order would have others.", "The finest k-mesh has 1,152 points, with 150 empty bands and a smearing of 0.1 eV.", "The remaining notes are on the crystal's structure and ground state.", "Without a U, r²SCAN can turn an insulating oxide or halide with moments into a metal.", "r²SCAN can give a metal moments that are too large, or that the real one lacks, and can choose the wrong order."], "caution": "The crystal's structure or ground state is in some doubt; see the notes after the results.", "values": {"anisotropy_constant_MJ_per_m3": null}, "structure": {"cell": {"a": 5.453, "c": 5.191}, "sites": [["Ca", "2c", "1/3", "2/3", 0.25], ["Rh", "2b", 0, 0, 0.25], ["O", "6g", 0.7205, 0, 0]], "relaxed_in": "r²SCAN", "starting_structure": "a calculated one from the Alexandria database"}, "ground_state": {"method": "r²SCAN", "program": "dft", "energy_above_hull_meV_per_atom": 63, "magnetic_order": "antiferromagnetic", "kind_of_order_is_decided_in_this_method": false}, "notes_on_the_results": {"notes": ["None of the figures below is given as a value, since it is an oxide or a halide that comes out as a metal, which is often false and then spoils the anisotropy.", "Spin–orbit coupling is added to the collinear state by second variation. In r²SCAN the spin moments within atomic spheres are Rh ±0.56, O ±0.10 μB.", "The spins come out lying in the plane at right angles to c. Along c they cost 1.36 meV per magnetic atom more, so K = −3.25 MJ/m³, to within about 0.14 from the k-points and their smearing. The order has less symmetry than the crystal, and this is for the domain whose spins are reversed by the shortest step along [110] and kept by that along a.", "Orbital moments within atomic spheres, in second variation, with the spins along c and then along [120], and positive where parallel to the atom's spin: Rh 0.084 and 0.002; O 0.005 and 0.005 μB.", "In the calculated order, spins are parallel out to 5.19 Å, and opposed in 2/3 of the Rh–Rh pairs at 5.45 Å and in 2/3 at 6.04 Å. The real crystal's pattern can be another.", "The remaining notes are on the crystal's structure and ground state.", "The crystal lies 63 meV per atom above another structure of this formula, one from the Materials Project in space group Cmcm.", "The magnetic order is undecided, since the lowest states are too close to rank with confidence.", "The ground state leaves out spin–orbit coupling, which is strong on Rh, and can change or remove the moments, and with them the order and any gap."]}, "run_times": {"this_property": ["r²SCAN single point with force-theorem magnetic anisotropy, 2 runs (20 atoms, 144 k-points, spin-polarised): 2.8 min and 12 min (1,152-point k-mesh for the non-self-consistent bands) on 16 vCPUs (Intel Xeon).", "pymatgen, Ewald sums of magnetic dipoles: 1 s on 4 vCPUs (AMD EPYC).", "Together these used 4.0 vCPU-hours."]}}